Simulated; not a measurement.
{"material": "amorphous SiO₂/largely crystalline HfO₂ with an oxide layer of 50% Nb and 50% Ta", "family": "dipole layers between amorphous silica and largely crystalline hafnia", "design": {"dopant": "Nb", "codopant": "Ta", "share": 50}, "added_cations_1e14_per_cm2": {"Nb": 3.63, "Ta": 3.63}, "method": "Learned potentials made this structure. NEP89 quenched the two films, and PET-MAD relaxed them, and then, with every mass set to 25 u, melted the middle of the stack at 5000 K, held it at 3200 K for 4.5 ps, cooled it to 1400 K in 9 ps and then to 100 K, and relaxed it. r²SCAN at 500 eV (PAW, Γ point, dipole correction) then relaxed it for up to 12 steps, towards 0.12 eV/Å. Atoms tagged 0 stayed where the potentials put them, and those tagged 2 moved as one body. The undoped stacks' and crystalline oxides' values were calculated beforehand in the DFT code, with the same PAW files. A threshold shift is the vacuum step of a blank, which is the same stack with a layer of HfO₂, less this stack's.", "check_against_measurements": "This method missed its check: for six elements, differences between mean shifts were 0.32 V off, where 0.25 was allowed and predicting no change gives 0.44. That supports a large change's direction, and not its size. The other quantities are unchecked. No measured shift was compared for Nb.", "limits": "There is no silicon channel, gate metal or fixed charge, and the layer was put at the interface by hand. The potentials have no explicit long-range electrostatics. PET-MAD's energies favour large dipoles more than r²SCAN's do, so it probably exaggerates differences between layers. The slab's free faces can set its gap. The melt's height is fixed by an assumed volume for each oxide, which the added thickness mostly repeats.", "note": "This is one small glass. Its step scatters from glass to glass by 0.6 to 1.2 V, depending on the layer, so only the mean of many is a prediction. A state's shares are as the DFT code divides it among the atoms, and another division would give other shares.", "zero_of_the_shifts": "The blank only adds HfO₂ to HfO₂, which should shift nothing, yet its vacuum step lies 0.26 ± 0.05 V from that of the stack with no layer, for an unknown cause. So the zero of these shifts is unsure by about that much, and those from the blank were mostly more negative than the measured ones. This layer's mean shift is negative from the blank and positive from the stack with no layer, so the calculation doesn't show which way it moves a threshold.", "threshold_shift_of_all_cells_V": {"mean": -0.201, "standard_error": 0.067, "cells": 128, "mean_from_the_stack_with_no_layer": 0.063}, "r2SCAN": {"vacuum_step_hafnia_less_silica_eV": 0.66, "slab_gap_eV": 3.151, "highest_filled_state_shares": {"Si": 0.0, "O": 0.96, "Hf": 0.03, "Ta": 0.01, "Nb": 0.0}, "lowest_empty_state_shares": {"Si": 0.36, "O": 0.63, "Hf": 0.0, "Ta": 0.0, "Nb": 0.0}, "threshold_shift_V": -2.455, "largest_force_left_eV_per_angstrom": 0.093, "dopants": {"Nb": {"effective_coordination_number": 4.64, "oxygen_bond_angstrom": 1.92, "share_of_its_oxygens_on_Si": 0.14, "share_of_its_oxygens_on_Hf": 0.71}, "Ta": {"effective_coordination_number": 5.24, "oxygen_bond_angstrom": 1.949, "share_of_its_oxygens_on_Si": 0.24, "share_of_its_oxygens_on_Hf": 0.57}}, "Si_O_Si_bridges": 43, "oxygens_on_one_Si": 9, "O_O_bonds": 0}, "structure_from_the_learned_potentials": {"cell_angstrom": [10.5, 10.5, 30.0], "elements": "Si O O Si O O Si O O O O O O O O O O O Si Si O Si O O O O Si Si O O Si O O Si Si O Si O Si Si O O O O Si Si O O O O O O O Si Si O O O Si Si Si O O Si O O O Si O O O Si O O O O Hf O O O O Hf O O O O Hf O O O O O O Hf O Hf O O Hf O O O O Hf Hf Hf Hf Hf O Hf Hf Hf Hf O Hf Hf Hf O Hf O O O O Hf O Hf O O O O O O O O O O Hf O O Hf O Hf O O O Ta O O O Nb Nb O O O O O O Ta O O O O O Nb O Nb O O O Ta O Ta", "tags": "0010011010001101100100001001101110110010011110000110110111001001011101011112112111121122221212222122122211212111212211221112211122121222112221121111111111111111111111111111", "positions_angstrom": [[9.808, 4.388, 6.179], [6.827, 3.411, 7.973], [4.743, 6.273, 12.801], [0.954, 9.727, 6.627], [6.502, 7.398, 5.631], [4.805, 6.78, 10.124], [3.004, 4.513, 9.354], [2.878, 5.903, 8.535], [8.537, 7.448, 9.983], [0.759, 0.532, 5.641], [5.803, 4.938, 6.183], [9.678, 7.114, 7.634], [6.318, 8.294, 13.401], [3.264, 0.967, 12.266], [9.866, 4.404, 7.794], [2.964, 8.356, 9.186], [7.169, 2.878, 12.691], [4.779, 7.23, 7.468], [6.358, 0.833, 6.615], [8.85, 0.017, 11.258], [8.28, 4.0, 5.785], [10.03, 7.358, 6.071], [0.396, 3.266, 5.686], [7.738, 0.859, 7.513], [6.157, 4.396, 10.564], [0.888, 8.255, 5.945], [6.811, 3.658, 6.376], [9.745, 7.698, 11.057], [1.786, 9.821, 10.91], [4.859, 0.7, 7.331], [0.037, 3.507, 8.92], [2.787, 7.436, 11.652], [4.606, 3.107, 12.417], [3.263, 0.778, 7.765], [5.832, 3.407, 9.278], [3.168, 4.913, 10.923], [3.914, 7.117, 8.811], [10.159, 9.804, 7.649], [7.15, 9.676, 13.352], [6.037, 6.415, 6.826], [4.265, 3.652, 8.792], [10.448, 3.484, 12.868], [5.969, 2.08, 10.252], [1.595, 3.723, 9.043], [3.924, 6.293, 11.431], [0.844, 1.93, 6.491], [7.196, 6.24, 7.984], [6.655, 10.052, 5.634], [10.175, 5.834, 5.505], [1.229, 1.886, 10.999], [9.585, 6.896, 12.457], [2.39, 1.992, 7.054], [0.641, 7.475, 10.262], [2.44, 0.797, 10.896], [7.415, 8.677, 6.028], [9.796, 9.248, 11.468], [9.736, 3.23, 10.245], [3.131, 0.962, 9.393], [9.21, 0.554, 8.16], [8.287, 7.394, 8.403], [10.366, 2.498, 11.644], [6.299, 2.237, 5.77], [8.869, 8.301, 5.383], [2.026, 8.294, 10.52], [10.222, 1.77, 7.691], [5.301, 6.647, 15.309], [7.406, 10.047, 11.766], [5.998, 3.09, 11.617], [7.6, 8.695, 7.67], [8.964, 0.482, 9.71], [2.43, 9.941, 7.295], [5.038, 7.431, 13.93], [6.261, 5.363, 20.89], [1.38, 7.84, 18.532], [7.928, 5.54, 18.954], [6.274, 8.989, 24.605], [6.362, 4.169, 19.052], [2.887, 7.956, 20.502], [2.776, 8.992, 24.607], [1.44, 5.312, 18.848], [6.23, 7.935, 20.611], [9.904, 8.604, 18.444], [6.544, 0.534, 13.941], [4.52, 6.586, 22.603], [0.095, 4.864, 16.127], [0.87, 10.194, 19.227], [4.519, 2.589, 24.179], [9.772, 6.55, 24.564], [1.022, 9.311, 22.794], [2.772, 3.737, 24.617], [6.49, 2.633, 20.416], [6.27, 1.296, 24.55], [3.655, 0.616, 15.012], [2.773, 10.426, 23.074], [1.014, 1.341, 22.594], [6.274, 10.427, 23.077], [4.518, 1.336, 22.593], [2.687, 9.887, 17.367], [9.774, 10.431, 23.08], [9.774, 8.994, 24.612], [9.826, 5.474, 20.995], [4.523, 9.309, 22.788], [8.023, 1.34, 22.598], [4.524, 7.843, 24.184], [0.889, 1.379, 20.365], [8.095, 6.82, 20.459], [1.02, 2.589, 24.184], [0.99, 6.53, 20.442], [6.267, 3.737, 24.607], [8.44, 5.158, 16.935], [6.194, 9.265, 18.957], [0.1, 3.35, 14.898], [8.025, 7.843, 24.184], [4.832, 7.614, 18.501], [6.27, 5.177, 23.083], [2.771, 5.178, 23.089], [4.606, 6.714, 20.459], [9.553, 1.906, 19.237], [1.023, 7.845, 24.189], [9.77, 1.298, 24.554], [4.48, 5.252, 18.996], [2.659, 0.222, 20.842], [1.56, 2.626, 18.844], [9.772, 5.18, 23.09], [8.026, 6.589, 22.602], [1.352, 6.356, 16.973], [9.725, 0.325, 21.075], [6.271, 0.097, 20.933], [8.023, 4.063, 22.797], [8.026, 9.312, 22.792], [9.921, 7.908, 20.386], [2.773, 6.55, 24.56], [7.908, 3.337, 17.806], [2.768, 1.295, 24.545], [1.022, 4.064, 22.802], [6.276, 6.547, 24.554], [7.983, 1.242, 20.45], [5.463, 9.44, 16.799], [4.518, 4.06, 22.792], [8.02, 2.591, 24.184], [9.77, 3.74, 24.616], [4.609, 1.472, 20.456], [2.786, 5.365, 20.955], [1.018, 6.592, 22.606], [6.255, 5.203, 17.119], [3.672, 2.094, 13.824], [3.067, 5.073, 16.856], [8.298, 6.441, 15.247], [5.244, 2.816, 14.898], [9.392, 7.523, 14.309], [3.864, 9.45, 15.956], [2.145, 2.946, 14.36], [3.901, 8.535, 14.22], [9.477, 10.094, 17.211], [8.422, 3.623, 15.065], [3.1, 7.518, 16.494], [7.424, 0.426, 18.688], [4.55, 6.215, 17.038], [4.402, 10.316, 19.229], [4.464, 2.82, 18.901], [8.577, 9.243, 14.078], [7.547, 1.332, 16.11], [2.901, 2.743, 20.916], [2.825, 3.864, 19.394], [9.806, 6.773, 17.554], [8.916, 1.37, 17.397], [7.948, 8.247, 18.843], [10.278, 1.948, 16.213], [0.465, 7.506, 15.208], [7.002, 2.352, 14.596], [9.412, 1.269, 12.093], [2.612, 9.413, 19.236]]}, "structure_after_r2SCAN": {"cell_angstrom": [10.5, 10.5, 30.0], "elements": "Si O O Si O O Si O O O O O O O O O O O Si Si O Si O O O O Si Si O O Si O O Si Si O Si O Si Si O O O O Si Si O O O O O O O Si Si O O O Si Si Si O O Si O O O Si O O O Si O O O O Hf O O O O Hf O O O O Hf O O O O O O Hf O Hf O O Hf O O O O Hf Hf Hf Hf Hf O Hf Hf Hf Hf O Hf Hf Hf O Hf O O O O Hf O Hf O O O O O O O O O O Hf O O Hf O Hf O O O Ta O O O Nb Nb O O O O O O Ta O O O O O Nb O Nb O O O Ta O Ta", "tags": "0010011010001101100100001001101110110010011110000110110111001001011101011112112111121122221212222122122211212111212211221112211122121222112221121111111111111111111111111111", "positions_angstrom": [[9.808, 4.388, 6.179], [6.827, 3.411, 7.973], [4.801, 6.166, 12.734], [0.954, 9.727, 6.627], [6.502, 7.398, 5.631], [4.811, 6.727, 10.098], [2.997, 4.506, 9.341], [2.878, 5.903, 8.535], [8.56, 7.441, 9.971], [0.759, 0.532, 5.641], [5.803, 4.938, 6.183], [9.678, 7.114, 7.634], [6.422, 8.185, 13.244], [3.322, 0.964, 12.202], [9.866, 4.404, 7.794], [3.002, 8.372, 9.186], [7.258, 2.75, 12.595], [4.779, 7.23, 7.468], [6.358, 0.833, 6.615], [8.922, -0.012, 11.252], [8.28, 4.0, 5.785], [10.03, 7.358, 6.071], [0.396, 3.266, 5.686], [7.738, 0.859, 7.513], [6.216, 4.348, 10.549], [0.888, 8.255, 5.945], [6.811, 3.658, 6.376], [9.795, 7.67, 11.02], [1.821, 9.803, 10.913], [4.859, 0.7, 7.331], [0.035, 3.497, 8.911], [2.819, 7.405, 11.63], [4.678, 3.083, 12.397], [3.263, 0.778, 7.765], [5.83, 3.386, 9.275], [3.155, 4.878, 10.91], [3.914, 7.117, 8.811], [10.159, 9.804, 7.649], [7.207, 9.594, 13.281], [6.037, 6.415, 6.826], [4.265, 3.652, 8.792], [10.547, 3.504, 12.76], [5.956, 2.039, 10.203], [1.591, 3.724, 9.008], [3.935, 6.243, 11.41], [0.844, 1.93, 6.491], [7.196, 6.24, 7.984], [6.655, 10.052, 5.634], [10.175, 5.834, 5.505], [1.24, 1.851, 10.905], [9.645, 6.834, 12.384], [2.39, 1.992, 7.054], [0.686, 7.458, 10.209], [2.467, 0.78, 10.872], [7.415, 8.677, 6.028], [9.872, 9.221, 11.426], [9.724, 3.2, 10.219], [3.156, 0.948, 9.376], [9.21, 0.554, 8.16], [8.287, 7.394, 8.403], [10.405, 2.473, 11.593], [6.299, 2.237, 5.77], [8.869, 8.301, 5.383], [2.059, 8.282, 10.515], [10.222, 1.77, 7.691], [5.485, 6.56, 15.184], [7.475, 10.003, 11.703], [6.053, 3.026, 11.586], [7.6, 8.695, 7.67], [8.997, 0.483, 9.708], [2.43, 9.941, 7.295], [5.16, 7.337, 13.825], [6.373, 5.158, 20.683], [1.506, 7.659, 18.359], [8.019, 5.395, 18.766], [6.398, 8.771, 24.396], [6.474, 3.982, 18.872], [3.033, 7.751, 20.306], [2.9, 8.774, 24.398], [1.568, 5.113, 18.629], [6.351, 7.746, 20.445], [10.034, 8.453, 18.299], [6.535, 0.436, 13.842], [4.644, 6.368, 22.394], [0.21, 4.739, 15.979], [0.991, 9.988, 19.069], [4.643, 2.37, 23.97], [9.896, 6.332, 24.355], [1.146, 9.093, 22.585], [2.896, 3.519, 24.408], [6.59, 2.447, 20.228], [6.394, 1.078, 24.341], [3.748, 0.512, 14.909], [2.897, 10.208, 22.865], [1.139, 1.122, 22.385], [6.398, 10.209, 22.868], [4.642, 1.118, 22.384], [2.771, 9.744, 17.208], [9.898, 10.212, 22.871], [9.898, 8.776, 24.403], [9.946, 5.25, 20.773], [4.647, 9.091, 22.579], [8.147, 1.122, 22.389], [4.648, 7.624, 23.975], [1.004, 1.176, 20.187], [8.213, 6.656, 20.276], [1.144, 2.37, 23.975], [1.09, 6.303, 20.244], [6.391, 3.519, 24.398], [8.554, 5.019, 16.799], [6.331, 9.103, 18.808], [0.179, 3.236, 14.787], [8.149, 7.625, 23.975], [5.002, 7.427, 18.321], [6.395, 4.959, 22.874], [2.895, 4.96, 22.88], [4.736, 6.516, 20.268], [9.687, 1.752, 19.072], [1.147, 7.626, 23.98], [9.894, 1.08, 24.346], [4.58, 5.068, 18.787], [2.781, 0.02, 20.653], [1.678, 2.413, 18.643], [9.896, 4.962, 22.881], [8.15, 6.37, 22.393], [1.486, 6.216, 16.806], [9.835, 0.114, 20.859], [6.411, -0.102, 20.715], [8.147, 3.844, 22.588], [8.15, 9.093, 22.582], [10.047, 7.7, 20.216], [2.897, 6.331, 24.351], [8.048, 3.173, 17.662], [2.892, 1.077, 24.336], [1.146, 3.846, 22.593], [6.4, 6.329, 24.346], [8.105, 1.082, 20.269], [5.574, 9.324, 16.645], [4.642, 3.842, 22.583], [8.145, 2.373, 23.975], [9.894, 3.521, 24.407], [4.724, 1.289, 20.26], [2.893, 5.142, 20.741], [1.142, 6.373, 22.397], [6.376, 5.01, 16.935], [3.763, 2.025, 13.805], [3.195, 4.927, 16.619], [8.405, 6.35, 15.135], [5.336, 2.745, 14.875], [9.471, 7.467, 14.229], [3.97, 9.319, 15.837], [2.218, 2.853, 14.304], [4.015, 8.434, 14.08], [9.631, 9.947, 17.057], [8.51, 3.506, 14.94], [3.243, 7.379, 16.344], [7.554, 0.277, 18.495], [4.684, 6.048, 16.872], [4.52, 10.131, 19.054], [4.577, 2.629, 18.702], [8.634, 9.195, 14.014], [7.656, 1.184, 15.96], [3.012, 2.535, 20.721], [2.934, 3.66, 19.19], [9.936, 6.619, 17.408], [9.041, 1.21, 17.255], [8.081, 8.107, 18.681], [10.376, 1.796, 16.041], [0.559, 7.418, 15.078], [7.074, 2.241, 14.518], [9.504, 1.226, 12.096], [2.739, 9.219, 19.072]]}, "run_times": ["melt and quench of 2 cells with the learned potential PET-MAD, 64 runs (172 atoms): 2,566 to 5,999 s each on 4 vCPUs (AMD EPYC, Intel Xeon).", "r²SCAN relaxation, 128 runs (172 atoms): 135 to 1,030 s each on 16 vCPUs (AMD EPYC, Intel Xeon).", "HSE06 single point, 4 runs (172 atoms): 442 to 1,088 s each on 16 vCPUs (AMD EPYC, Intel Xeon)."]}